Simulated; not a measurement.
{"formula": "YCu2Zn10", "space_group": "Fmmm", "property": "orbital make-up of the electronic states", "method": {"name": "r²SCAN, with Löwdin's projections of the states", "program": "our DFT code", "known_error": "In our tests on 61 crystals, our DFT code and VASP agreed within 0.05 eV on a centre and 1 point on a share nine times in ten, but another choice of orbitals often changes a share by 10 to 60% of itself, and typically moves a centre by 0.1 eV, or by 0.3 for an early metal's d and 0.7 for a metal's p."}, "notes": ["Our DFT code projects the states on free atoms' orbitals, made orthogonal by Löwdin's method, and our own script averages over energy, so counts and shares are approximate.", "A shell's centre is the mean energy of the middle 80% of its filled states, over all its element's atoms, and its marks are the means around their 10% and 90% points. Its count includes its share of the bonds, so a formally empty shell has one too.", "In our tests against measurement (in arXiv:1505.05245 and arXiv:2007.11150), r²SCAN put the d states of Zn and Cd 1.6 to 3.2 eV too high.", "Energies are from the Fermi level, and states are counted down to −12 eV, or −17 for Y 4d and Zn 3d. A shell may have gaps between its marks, so its centre is a mean and needn't be a level. Weight in a distant band can pull a mark far out, and the centre too.", "Densities of states are of both spins, and are converged to about 5%, except beside narrow peaks and in dips. Those at the Fermi level are averaged over about 0.1 eV, so beside a steep edge they take in its tail.", "The d shell of Y is wide enough to take in part of the neighbours' states, so its weight in the filled states and at the Fermi level can be too high."], "caution": "Some of these results are doubtful; see the notes after them.", "values": {"filled_shells": {"Y 4d": {"electrons_per_atom": 3.0, "centre_eV": -2.1, "lower_mark_eV": -6.7, "upper_mark_eV": -0.3}, "Cu 3d": {"electrons_per_atom": 9.8, "centre_eV": -3.36, "lower_mark_eV": -4.4, "upper_mark_eV": -2.4}, "Zn 3d": {"electrons_per_atom": 10.0, "centre_eV": -7.63, "lower_mark_eV": -8.3, "upper_mark_eV": -7.1}}, "states_at_the_fermi_level_per_eV_per_atom": 0.31, "mean_states_per_eV_per_atom_in_ranges_from_the_fermi_level": {"−1.5 to 0 eV": 0.36, "−0.3 to 0 eV": 0.35, "0 to 0.3 eV": 0.26, "0 to 1.5 eV": 0.22}, "shares_at_the_fermi_level_percent": {"Y 4d": 26, "Cu 3d": 5, "Zn 3d": 2, "the rest": 68}, "states_at_the_fermi_level_per_eV_per_atom_of_its_element": {"Y 4d": 1.01, "Cu 3d": 0.096, "Zn 3d": 0.008}}, "structure": {"cell": {"a": 4.962, "b": 12.379, "c": 12.407}, "sites": [["Y", "4a", 0, 0, 0], ["Cu", "8e", 0.25, 0.25, 0], ["Zn", "8d", 0.25, 0, 0.25], ["Zn", "16m", 0, 0.112, 0.3926], ["Zn", "16m", 0, 0.1792, 0.1718]], "relaxed_in": "r²SCAN", "starting_structure": "a calculated one from the Alexandria database"}, "ground_state": {"method": "r²SCAN", "program": "our DFT code", "energy_above_hull_meV_per_atom": 29, "magnetic_order": "none"}, "notes_on_the_results": {"notes": ["Within 1.5 eV of the Fermi level the density of states, per eV and atom and averaged over about 0.1 eV, is highest (0.40) at −0.30 eV. Within 1.5 eV of the Fermi level it is lowest (0.19) at +0.55 eV.", "The rest of the states lies in shells that aren't named, such as most elements' outer s, or in no orbital, as between the atoms. At the Fermi level it is so large that the named shells are a poor description. Most metals' empty p shells aren't projected on, so their neighbours' counts and shares take in part of that weight."]}, "run_times": {"this_property": ["Our DFT code, r²SCAN single point with density of states (13 atoms, 8×8×8 k-mesh, 15×15×15 k-mesh for the density of states): 54 s on 16 vCPUs (AMD EPYC)."]}}